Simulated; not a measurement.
{"formula": "Ni2SnTe2", "space_group": "P6_3/mmc", "property": "optical response and colour of a metal", "method": {"name": "r²SCAN+rVV10", "program": "dft", "known_error": "In our tests on 21 metals, its reflectance near 633 nm missed the measured one by 4 percentage points in the median, but by 19 to 28 in copper, TiN and AuAl₂, and in an earlier test by 38 in VN."}, "notes": ["The spectrum is that of independent particles, without local fields or spin–orbit coupling. The free electrons' damping isn't calculated, but taken as 0.1 eV. The transitions between bands are smeared by 0.1 eV, and their lifetimes, which would smooth peaks and dips, are left out.", "A reflectance is a flat surface's at normal incidence, and the colour is that of its mirror reflection in daylight. They and ε are means over polarisations. The film is free-standing and has that mean ε, and the sunlight is AM1.5G. The sphere is far smaller than the wavelength, and a value for a range is a mean over photon energy. The dip is the lowest clear local minimum from 390 to 750 nm, and its place is only rough.", "Local fields would change ε most for light polarised perpendicular to its layers.", "The lowest plasmon is taken as the first energy at which ε₁ rises through zero with an ε₂ under 2, or under 5 if that zero is sharp. The strongest peak of energy loss can lie far higher. Over 8 eV ε₁ often grazes zero, so the plasmon can be many eV wide, and another zero could have counted. Its energy hasn't been tested against measurement."], "values": {"unscreened_plasma_energy_of_free_electrons_eV": 4.47, "least_unscreened_plasma_energy_over_polarisations_eV": 2.77, "polarisation_of_plasmon_and_onset": "across c", "lowest_plasmon_eV": 17.5, "interband_onset_eV": null, "reflectance_percent": {"450 nm": 53, "550 nm": 52, "633 nm": 47, "650 nm": 48}, "permittivity_at_633_nm": {"ε1": 1.0, "ε2": 14}, "dip_in_reflectance": {"wavelength_nm": 620, "reflectance_percent": 46}, "interband_ε2": {"0.5 eV": 59, "0.75 eV": 51, "1 eV": 30, "1.25 eV": 22, "1.5 eV": 25, "2 eV": 14, "3 eV": 13, "5 eV": 8.6}, "colour_CIELAB": {"L*": 76, "a*": -3, "b*": -2, "C*": 4}, "sunlight_absorbed_by_an_opaque_piece_percent": 41, "daylight_through_a_10_nm_film_percent": 26, "width_of_hyperbolic_range_eV": 0.0, "absorption_of_a_small_sphere_in_water_um2_per_um3": {"400 to 700 nm": 17, "700 to 1350 nm": 6.0}, "mean_interband_ε2_from_800_to_2500_nm": 36}, "structure": {"cell": {"a": 3.866, "c": 15.957}, "sites": [["Ni", "4e", 0, 0, 0.1665], ["Sn", "2c", "1/3", "2/3", 0.25], ["Te", "4f", "1/3", "2/3", 0.5909]], "relaxed_in": "r²SCAN+rVV10", "starting_structure": "a calculated one, made by putting other elements into a structure from the Materials Project or the Crystallography Open Database and relaxing it with the learned potential PET-OMat"}, "ground_state": {"method": "r²SCAN+rVV10", "program": "dft", "energy_above_hull_meV_per_atom": 0, "magnetic_order": "none"}, "notes_on_the_results": {"notes": ["The free electrons' plasma energy is 4.47 eV (5.1 across c and 2.8 along c). The plasmon is given for light polarised across c, where the crystal conducts best. That polarisation's ε₁ first rises through zero at 1.95 eV, but with an ε₂ of 15 that is too damped to count as a plasmon. The lowest zero that is sharp, or has little loss, is the plasmon at 17.50 eV.", "Up to 8 eV, the mean ε₂ of the transitions between bands has local peaks of 60 at 0.6 eV, 19 at 2.2 eV and 8.6 at 5.0 eV. For light polarised across c, the ε₂ of the transitions between bands is already over 1 at 0.3 eV, the lowest energy that is looked at, so no onset is given. A clear window, in which it stays under 1 just above the plasmon, is looked for only where the plasmon lies under 5 eV.", "At 633 nm, depending on the polarisation, it reflects 49% across c and 43% along c, a contrast of 6 points.", "Between 0.5 and 5 eV, a small sphere of it in water absorbs with its most prominent peak at 1.88 eV, where its cross-section for each volume is 14 μm² per μm³ and ε is −2.3 + 14i for the polarisation that absorbs most. By 5 eV that cross-section has risen further, to 54. The sphere's plasmon needs ε₁ near −3.5 and a small ε₂.", "From 2.20 eV to 3.53 eV, ε₁ is negative for one polarisation and positive for another, and that is the widest of several such stretches. But to count as hyperbolic it has to be larger in size than ε₂ in both, and no such range is 0.05 eV wide. Within that stretch it comes nearest at 2.76 eV, where ε is −6.3 + 12i across c and 9.1 + 13i along c."]}, "run_times": {"this_property": ["r²SCAN+rVV10 single point with independent-particle optics (10 atoms, 363 k-points, 164 bands, k·p interpolation between the k-points): 2.0 min on 4 vCPUs (AMD EPYC)."]}}